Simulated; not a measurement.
{"formula": "CaAg4Sb2", "space_group": "R-3m", "property": "surface energy and work function", "of": {"face": "(1 0 -1 1)", "terminations": ["half a plane of Sb, with Ag at 0.47 Å beneath it as cut", "half a plane of Sb, with Ag at 0.70 Å beneath it as cut"]}, "method": {"name": "r²SCAN on a slab", "program": "dft", "known_error": "In our r²SCAN tests, work functions were 0.2 eV too low on average and up to 0.7 (37 faces of 16 crystals), and five elements' mean surface energies within 21% of measurement; compounds' are untested."}, "notes": ["The surface stress is rough: in our test on one face of a metal, it went from 0.8 to 1.9 N/m with the mesh and the thickness.", "The cut leaves half of one plane on each side, and a face that ends in a whole plane can have very different values.", "The cut breaks 14.2 Ag–Sb (2.80 to 3.20 Å), 10.3 Ag–Ag (2.91 to 2.96 Å), 7.7 Ca–Ag (3.67 Å) and 6.4 Ca–Sb (3.26 Å) bonds per nm², for the two new faces together.", "The slab's two sides differ, so its energy and stress are their means, and any pair of numbers is in the order of the terminations.", "The slab is bare and stoichiometric. A learned potential (PET-OMat) chose its cut and starting positions, from which r²SCAN relaxed it, with its middle held. A reconstruction may have been missed, and no other thickness was tried.", "The values leave out spin–orbit coupling."], "caution": "Some of these results are doubtful; see the notes after them.", "values": {"mean_surface_energy_J_per_m2": 0.75, "work_function_eV": [4.25, 4.2], "mean_tensile_surface_stress_averaged_over_directions_N_per_m": 0.6, "outer_atoms_move_out_from_slab_middle_A": [{"Sb": -0.01}, {"Sb": 0.36}]}, "structure": {"cell": {"a": 4.72, "c": 24.356}, "sites": [["Ca", "3a", 0, 0, 0], ["Ag", "6c", 0, 0, 0.1429], ["Ag", "6c", 0, 0, 0.4342], ["Sb", "6c", 0, 0, 0.2596]], "relaxed_in": "r²SCAN", "starting_structure": "a guess, made by putting other elements into another crystal's structure, and relaxing or resizing it with learned potentials", "slab": {"atoms": 56, "thickness_A": 16.1, "surface_cell": {"a": 8.56, "b": 9.44, "gamma": 74.0}}}, "ground_state": {"method": "r²SCAN", "program": "dft", "energy_above_hull_meV_per_atom": 22, "magnetic_order": "none"}, "notes_on_the_results": {"notes": ["Relaxing forms new Ag–Sb bonds of 2.85 Å in place of severed ones.", "It moves Sb atoms by up to 2.6 Å, so the values are of a face that has rearranged, and may no longer end as it was cut.", "Another cut of this face gives 0.78 J/m², as the mean of its two sides.", "Another cut of this face gives 0.85 J/m²."]}, "run_times": {"this_property": ["The learned potential PET-OMat, first guess at the structure, which DFT may not use (7 atoms): 6 s on 4 vCPUs (AMD EPYC).", "The learned potential PET-OMat, screening and relaxations of candidate slabs, 3 runs (at most 112 atoms): from 36 s (1 face) to 5.2 min (14 faces) on 16 vCPUs (AMD EPYC), summing to 6.8 min.", "r²SCAN relaxation in a fixed cell, 6 runs (cell with vacuum): from 11 s (14 atoms, 64 k-points, 5 steps) to 4.2 min (56 atoms, 20 k-points, 8 steps) on 16 vCPUs, summing to 11 min.", "r²SCAN single point, 7 runs: from 44 s (14 atoms, 714 k-points) to 3.2 min (56 atoms, 42 k-points, cell with vacuum) on 16 vCPUs, summing to 11 min.", "r²SCAN single point, 4 runs: from 41 s (14 atoms, 144 k-points, cell with vacuum) to 2.4 min (7 atoms, 1,440 k-points) on 4 vCPUs (Intel Xeon), summing to 6.5 min.", "Together these used 8.2 vCPU-hours.", "These runs were for 6 cuts of its faces together."]}}